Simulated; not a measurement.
{"film": "amorphous InGaZnO₄", "defect": "an oxygen vacancy", "method": "Plane-wave PAW DFT in VASP 6.6.1, with the potentials In_d, Ga_d_GW, Zn, O and H, at 450 eV, in a periodic amorphous cell of about 72 metal atoms, made self-consistent at the one k-point (¼, ¼, ¼). Each run begins with a rough one in PBEsol, which in a charged cell gives a BRMIX warning, as it starts from neutral atoms. Every run is a single point at a structure that r²SCAN relaxed in our DFT code, in a cell that a learned potential had quenched. A defect's structure is a minimum from a search about one site. It needn't be the lowest there, nor its charge the stable one. The cell has one defect for about 100 O, and a uniform background cancels any charge. Its O are matched to the perfect film's by the least movement, which also names any vacant site, and a distance from the defect is from the nearest of that site and its H. The O K edge is the absorption of X-rays by one O's 1s electron, in the dipole approximation, as the mean of three polarisations. The cell is made self-consistent, without spin, with a whole 1s electron or half of one taken from that O and from the cell, in the meta-GGA r²SCAN or LAK. With that density held, the empty levels are found at four special k-points. A line's energy is its level, plus the cost in total energy of the whole hole in the same functional, plus one constant for each method, which puts crystalline ZnO's highest peak at 537.6 eV, the median of seven published spectra, which span 1.1 eV. Lines are Gaussians, 1 eV wide at half height, and there are no vibrations or excitations of a second electron. Everything is for 528 to 548 eV. The edge is where the cross-section first reaches 0.25 Mb, the mean energy is weighted by it, and a peak is a maximum that stands out by 3% of the highest. An initial-state shift is the depth of r²SCAN's 1s level with no hole, less the mean in the perfect cell. For that, the levels of the half of the atoms that lie furthest from the defect are aligned with the perfect cell's. The O is the hydroxyl's, or at a vacancy the one within 4 Å whose level the vacancy changes most, up or down. It's compared with the O at the same site of the perfect film. A film's spectrum would be the mean over all its O. The initial-state shifts aren't corrected for the charged defect's periodic images or background. In, Ga and Zn count as bonded to O within 2.65, 2.35 and 2.5 Å, and to H within 2.45, 2.2 and 2.25, and H to O within 1.3.", "film's_making": "The film is modelled by 8 cubic, periodic and stoichiometric cells of 168 atoms, with no surface and no hydrogen of their own. A learned potential cooled each from a melt, at 10 K/ps from 1,900 to 700 K, at no pressure. r²SCAN relaxed the cells to zero pressure, though a cube keeps a shear stress of about 1 GPa, and aged them: it put a vacancy (neutral, and +2) or a proton at each O, or a hydride beside each metal atom, relaxed, undid that and relaxed again, and kept any form that was over 0.04 eV lower with no O–O or metal–metal bond. A wider search can still find lower ones. A sputtered or ALD film isn't made so, and its structure may differ.", "known_errors": "At three sites in r²SCAN with a whole hole, a 3×3×3 mesh in place of the four k-points changed the cross-section by 1% on average, and moved the edge and peaks by at most 0.1 eV, though a faint peak can come or go. No larger cell was tried, and no second code has repeated a spectrum.", "lab_check": "Six measured peaks of crystalline β-Ga₂O₃, In₂O₃ and Mg(OH)₂ were compared with our nearest ones. On the scale that we had fixed beforehand, from the highest peaks of ZnO and MgO, r²SCAN's with a whole hole were 1.0 eV off on average, or 30% of the peaks' spacing, which misses our bar of 15%. That matched different peaks of MgO, so after seeing the spectra we set the scale here on ZnO alone. On it the miss is 0.5 eV (15%) with a whole hole in either functional, which is no fresh test. Half a hole does as well on the oxides, but gives no separate first peak in the hydroxide. The heights weren't checked, and we found no measured spectrum of a film like these or of a defect.", "series": "O K edges: oxygen vacancies in amorphous InGaZnO₄", "cell": {"name": "cell 4, site 102", "atoms_with_no_defect": "In24 Ga24 Zn24 O96", "side_Å": 12.96, "film's_density_g/cm³": 5.84}, "charge": "+2", "metals_about_the_vacant_site_in_the_perfect_film": "Ga2Zn", "atoms_within_4_Å_of_the_defect_or_described_below,_by_their_numbers_in_this_cell,_xyz_in_Å": "the vacant site: 0.00 0.00 0.00; O 76: 0.00 -1.49 -0.88; Zn 55: 0.93 -1.30 0.82; Ga 24: -1.71 -0.84 -1.04; O 123: -1.69 0.99 -1.08; Ga 30: -1.34 1.77 0.55; O 85: -1.32 0.65 2.05; O 141: 2.08 -0.03 1.74; O 134: 0.18 2.73 0.69; Zn 65: 1.42 1.81 1.79; O 99: -2.60 -1.22 0.58; O 106: 0.14 -2.70 2.04; Zn 59: -1.57 -2.78 1.18; O 114: 2.62 -2.33 0.55; Ga 32: -2.97 -0.24 2.40; Zn 52: -1.83 2.08 -2.66; In 0: 0.14 -3.48 -1.71; Zn 48: 3.76 -0.72 0.78; O 89: -2.60 -1.57 -2.48", "O": "atom 89", "is": "the most changed O within 4 Å", "neighbours_(and_how_many_O_each_metal_has)": "Ga at 1.85 Å (4 O), Zn at 1.89 Å (3 O), Zn at 1.98 Å (4 O)", "from_the_defect_Å": 3.93, "in_the_perfect_film": "Zn at 1.89 Å (4 O), Zn at 1.91 Å (4 O), In at 2.11 Å (6 O)", "moved_from_there_Å": 0.99, "initial-state_shift_in_r²SCAN_eV": 0.37, "of_which_the_change_from_the_perfect_film_eV": 0.93, "absorption_in_the_perfect_film": {"cross-section_in_Mb_at_every_0.5_eV_from_528_eV": {"r²SCAN, whole hole": "0.00 0.00 0.00 0.00 0.01 0.03 0.10 0.24 0.39 0.48 0.59 0.77 0.90 0.92 0.92 0.96 1.01 0.87 0.73 0.70 0.60 0.54 0.57 0.56 0.53 0.53 0.50 0.41 0.35 0.32 0.28 0.28 0.32 0.31 0.28 0.28 0.29 0.31 0.33 0.34 0.32", "r²SCAN, half a hole": "0.00 0.00 0.00 0.01 0.03 0.08 0.17 0.28 0.35 0.42 0.55 0.68 0.79 0.86 0.96 1.14 1.13 1.01 1.01 0.92 0.76 0.74 0.71 0.68 0.71 0.76 0.68 0.55 0.45 0.37 0.34 0.36 0.38 0.34 0.33 0.32 0.33 0.35 0.37 0.35 0.33", "LAK, whole hole": "0.00 0.00 0.00 0.00 0.01 0.03 0.11 0.25 0.38 0.46 0.59 0.80 0.94 0.94 0.91 0.94 0.96 0.82 0.69 0.66 0.58 0.52 0.54 0.53 0.51 0.51 0.49 0.40 0.34 0.31 0.27 0.26 0.30 0.30 0.27 0.27 0.28 0.31 0.32 0.33 0.31"}, "peaks_in_eV_(and_Mb)": {"r²SCAN, whole hole": "535.9 (1.01), 539.1 (0.57), 544.2 (0.32)", "r²SCAN, half a hole": "535.7 (1.17), 540.4 (0.76), 543.8 (0.38), 547.0 (0.37)", "LAK, whole hole": "534.2 (0.95), 535.8 (0.97), 544.2 (0.31)"}, "edge_eV": {"r²SCAN, whole hole": 531.54, "r²SCAN, half a hole": 531.36, "LAK, whole hole": 531.5}, "mean_energy_eV": {"r²SCAN, whole hole": 538.2, "r²SCAN, half a hole": 538.41, "LAK, whole hole": 538.13}}, "absorption_with_the_defect": {"cross-section_in_Mb_at_every_0.5_eV_from_528_eV": {"r²SCAN, whole hole": "0.00 0.00 0.00 0.00 0.00 0.00 0.02 0.08 0.24 0.55 0.73 0.70 0.77 0.97 1.07 1.13 1.08 0.88 0.74 0.69 0.65 0.59 0.55 0.52 0.45 0.42 0.46 0.46 0.43 0.40 0.39 0.40 0.41 0.38 0.36 0.37 0.35 0.33 0.32 0.30 0.30", "r²SCAN, half a hole": "0.00 0.00 0.00 0.00 0.00 0.01 0.05 0.14 0.32 0.51 0.54 0.56 0.68 0.83 0.98 1.21 1.27 1.16 1.07 0.93 0.82 0.78 0.75 0.66 0.58 0.61 0.63 0.58 0.51 0.48 0.49 0.51 0.48 0.43 0.44 0.43 0.40 0.38 0.35 0.33 0.34", "LAK, whole hole": "0.00 0.00 0.00 0.00 0.00 0.01 0.04 0.11 0.30 0.61 0.72 0.67 0.77 0.94 1.00 1.08 1.06 0.89 0.74 0.65 0.61 0.56 0.52 0.50 0.44 0.42 0.44 0.44 0.42 0.39 0.38 0.39 0.40 0.38 0.35 0.36 0.34 0.32 0.30 0.29 0.29"}, "peaks_in_eV_(and_Mb)": {"r²SCAN, whole hole": "533.1 (0.74), 535.6 (1.14), 541.2 (0.46)", "r²SCAN, half a hole": "535.8 (1.28), 540.8 (0.63)", "LAK, whole hole": "532.9 (0.72), 535.7 (1.09), 541.2 (0.45)"}, "edge_eV": {"r²SCAN, whole hole": 532.01, "r²SCAN, half a hole": 531.84, "LAK, whole hole": 531.9}, "mean_energy_eV": {"r²SCAN, whole hole": 538.45, "r²SCAN, half a hole": 538.77, "LAK, whole hole": 538.38}}, "change_from_the_perfect_film_eV": {"edge": {"r²SCAN, whole hole": 0.48, "r²SCAN, half a hole": 0.48, "LAK, whole hole": 0.4}, "mean energy": {"r²SCAN, whole hole": 0.26, "r²SCAN, half a hole": 0.35, "LAK, whole hole": 0.25}}, "run_times": ["r²SCAN ground state, with core levels and field gradients, in VASP, 2 runs (167 to 168 atoms): 531 to 1,881 s each on 16 vCPUs (Intel Xeon).", "r²SCAN single point with a core hole, and its absorption at that density, in VASP, 2 runs (167 to 168 atoms): 1,762 to 1,986 s each on 16 vCPUs (Intel Xeon).", "r²SCAN single point with half a core hole, and its absorption at that density, in VASP, 2 runs (167 to 168 atoms): 2,126 to 3,301 s each on 16 vCPUs (AMD EPYC, Intel Xeon).", "LAK single point with a core hole, and its absorption at that density, in VASP, 2 runs (167 to 168 atoms): 1,658 to 3,134 s each on 16 vCPUs (AMD EPYC).", "LAK ground state, with core levels and field gradients, in VASP, 2 runs (167 to 168 atoms): 911 to 1,202 s each on 16 vCPUs (AMD EPYC)."]}